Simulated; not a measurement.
{"formula": "AcPtAl2Ge", "space_group": "I4mm", "property": "optical response and colour of a metal", "method": {"name": "r²SCAN", "program": "dft", "known_error": "In our tests on 21 metals, its reflectance near 633 nm missed the measured one by 4 percentage points in the median, but by 19 to 28 in copper, TiN and AuAl₂, and in an earlier test by 38 in VN."}, "notes": ["The spectrum is that of independent particles, without local fields or spin–orbit coupling. The free electrons' damping isn't calculated, but taken as 0.1 eV. The transitions between bands are smeared by 0.1 eV, and their lifetimes, which would smooth peaks and dips, are left out.", "A reflectance is a flat surface's at normal incidence, and the colour is that of its mirror reflection in daylight. They and ε are means over polarisations. The film is free-standing and has that mean ε, and the sunlight is AM1.5G. The sphere is far smaller than the wavelength, and a value for a range is a mean over photon energy.", "The lowest plasmon is taken as the first energy at which ε₁ rises through zero with an ε₂ under 2, or under 5 if that zero is sharp. The strongest peak of energy loss can lie far higher. Over 8 eV ε₁ often grazes zero, so the plasmon can be many eV wide, and another zero could have counted. Its energy hasn't been tested against measurement."], "values": {"unscreened_plasma_energy_of_free_electrons_eV": 3.85, "least_unscreened_plasma_energy_over_polarisations_eV": 3.42, "polarisation_of_plasmon_and_onset": "across c", "lowest_plasmon_eV": 14.21, "interband_onset_eV": null, "reflectance_percent": {"450 nm": 52, "550 nm": 54, "633 nm": 53, "650 nm": 52}, "permittivity_at_633_nm": {"ε1": 5.1, "ε2": 22}, "interband_ε2": {"0.5 eV": 26, "0.75 eV": 38, "1 eV": 32, "1.25 eV": 30, "1.5 eV": 20, "2 eV": 22, "3 eV": 15, "5 eV": 9.2}, "colour_CIELAB": {"L*": 78, "a*": -1, "b*": 2, "C*": 2}, "sunlight_absorbed_by_an_opaque_piece_percent": 45, "daylight_through_a_10_nm_film_percent": 21, "width_of_hyperbolic_range_eV": 0.0, "absorption_of_a_small_sphere_in_water_um2_per_um3": {"400 to 700 nm": 14, "700 to 1350 nm": 5.2}, "mean_interband_ε2_from_800_to_2500_nm": 31}, "structure": {"cell": {"a": 4.386, "c": 10.912}, "sites": [["Ac", "2a", 0, 0, 0], ["Pt", "2a", 0, 0, 0.349], ["Al", "4b", 0, 0.5, 0.2427], ["Ge", "2a", 0, 0, 0.5849]], "relaxed_in": "r²SCAN", "starting_structure": "a guess, made by putting other elements into another crystal's structure, and relaxing or resizing it with learned potentials"}, "ground_state": {"method": "r²SCAN", "program": "dft", "energy_above_hull_meV_per_atom": 0, "magnetic_order": "none"}, "notes_on_the_results": {"notes": ["The free electrons' plasma energy is 3.85 eV (4.0 across c and 3.4 along c). The plasmon is given for light polarised across c, where the crystal conducts best. That polarisation's ε₁ first rises through zero at 0.54 eV, but with an ε₂ of 46 that is too damped to count as a plasmon. The lowest zero that is sharp, or has little loss, is the plasmon at 14.21 eV.", "Up to 8 eV, the mean ε₂ of the transitions between bands has a local peak of 39 at 0.7 eV. For light polarised across c, the ε₂ of the transitions between bands is already over 1 at 0.3 eV, the lowest energy that is looked at, so no onset is given. A clear window, in which it stays under 1 just above the plasmon, is looked for only where the plasmon lies under 5 eV.", "At 633 nm, depending on the polarisation, it reflects 54% across c and 51% along c, a contrast of 3 points.", "The absorption of a small sphere of it in water has no strong, clear peak between 0.5 and 5 eV, but rises to 58 μm² per μm³ by 5 eV. The sphere's plasmon needs ε₁ near −3.5 and a small ε₂.", "From 2.17 eV to 3.28 eV, ε₁ is negative for one polarisation and positive for another, and that is the widest of several such stretches. But to count as hyperbolic it has to be larger in size than ε₂ in both, and no such range is 0.05 eV wide. Within that stretch it comes nearest at 2.51 eV, where ε is −2.0 + 18i across c and 2.4 + 22i along c."]}, "run_times": {"this_property": ["r²SCAN single point with independent-particle optics (5 atoms, 576 k-points, 48 empty bands, k·p interpolation between the k-points): 8.3 min on 4 vCPUs (Intel Xeon)."]}}